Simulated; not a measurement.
{"formula": "Sr3Ca3SnS8", "space_group": "R-3m", "property": "Seebeck coefficient against doping and temperature", "of": {"carriers": "electrons"}, "method": {"name": "Boltzmann equation at a constant relaxation time, on HSE06's bands with spin–orbit coupling, as our own script fitted them to its levels and r²SCAN's", "program": "The DFT code and BoltzTraP2 26.3.1", "known_error": "In our only tests with gaps over 1 eV in r²SCAN, on three oxides and TiCoSb, whose gaps reach 2.2 eV, it fell short of all 14 measured coefficients, typically by a third."}, "notes": ["BoltzTraP2 interpolated the bands from 66 k-points that symmetry leaves distinct, and misses further points near the edges by about 3 meV.", "Each mass is that of one parabolic band with as many electrons and the same conductivity or Seebeck coefficient.", "The values without an axis are for grains of all orientations side by side.", "While one sign of carrier conducts, the coefficient depends on how the relaxation time changes with energy, and not on its length. The second set of values has scattering in proportion to the density of states, which in doped crystals missed measurements by more, nearly always falling short, and sometimes had the wrong sign.", "The highest power factor is sought among the dopings of 10¹⁷ to 10²¹ per cm³ that give the coefficient the carriers' own sign, and leave the Fermi level within 0.5 eV of the gap.", "Doping only moves the Fermi level in the static crystal's bands, which is crude at 10²¹ per cm³. Phonon drag and polarons are left out, and whether the crystal can be so doped or so heated isn't calculated.", "The remaining notes are on the crystal's structure and ground state.", "The gap in r²SCAN+rVV10 is typically 20 to 30% too narrow, by our tests."], "caution": "Some of these results are doubtful; see the notes after them.", "values": {"net_doping_per_cm3": [1e+18, 1e+19, 1e+20, 1e+21], "seebeck_coefficient_microvolt_per_K": {"300 K": [-368, -182, -54, null], "600 K": [-460, -266, -103, null], "900 K": [-516, -320, -143, null]}, "seebeck_coefficient_with_scattering_by_density_of_states_microvolt_per_K": {"300 K": [-317, -138, -29, null], "600 K": [-406, -214, -61, null], "900 K": [-458, -263, -91, null]}, "seebeck_coefficient_by_axis_microvolt_per_K": {"a": {"300 K": [-368, -182, -55, null], "600 K": [-460, -266, -103, null], "900 K": [-516, -320, -143, null]}, "c": {"300 K": [-368, -182, -54, null], "600 K": [-460, -266, -103, null], "900 K": [-515, -319, -142, null]}}, "conductivity_over_relaxation_time_1e18_per_ohm_m_s": {"300 K": [0.072, 0.71, 6.3, null], "600 K": [0.067, 0.67, 6.1, null], "900 K": [0.063, 0.63, 5.8, null]}, "conductivity_over_relaxation_time_by_axis_1e18_per_ohm_m_s": {"a": {"300 K": [0.074, 0.73, 6.5, null], "600 K": [0.069, 0.69, 6.3, null], "900 K": [0.065, 0.64, 6.0, null]}, "c": {"300 K": [0.068, 0.67, 5.9, null], "600 K": [0.064, 0.63, 5.7, null], "900 K": [0.059, 0.59, 5.4, null]}}, "fermi_level_above_the_conduction_band_bottom_eV": {"300 K": [-0.04, 0.03, 0.19, null], "600 K": [-0.15, -0.02, 0.18, null], "900 K": [-0.27, -0.09, 0.15, null]}, "conductivity_mass_in_electron_masses": {"300 K": [0.39, 0.4, 0.45, null], "600 K": [0.42, 0.42, 0.46, null], "900 K": [0.45, 0.45, 0.49, null]}, "seebeck_mass_in_electron_masses": {"300 K": [0.38, 0.38, 0.4, null], "600 K": [0.39, 0.39, 0.4, null], "900 K": [0.4, 0.4, 0.41, null]}, "highest_power_factor_over_relaxation_time_1e10_W_per_m_K2_s": {"300 K": 2.5, "600 K": 6.7, "900 K": 12}, "doping_at_that_power_factor_per_cm3": {"300 K": 2e+19, "600 K": 6e+19, "900 K": 1e+20}, "seebeck_coefficient_at_that_power_factor_microvolt_per_K": {"300 K": -136, "600 K": -135, "900 K": -140}, "gap_of_these_bands_eV": 2.06}, "structure": {"cell": {"a": 8.135, "c": 20.4}, "sites": [["Sr", "9d", 0.5, 0, 0.5], ["Ca", "9e", 0.5, 0, 0], ["Sn", "3a", 0, 0, 0], ["S", "6c", 0, 0, 0.2545], ["S", "18h", 0.1533, 0.8467, 0.0721]], "relaxed_in": "r²SCAN+rVV10", "starting_structure": "a calculated one from the Alexandria database"}, "ground_state": {"method": "r²SCAN+rVV10", "program": "dft", "energy_above_hull_meV_per_atom": 38, "magnetic_order": "none"}, "notes_on_the_results": {"notes": ["The bands are r²SCAN's, corrected by a fit to HSE06's own levels at 37 k-points. Near the edges the fit misses a point that is left out of it by about 8 meV, on average.", "The bands have a gap of 2.06 eV, against a gap of 1.46 eV in r²SCAN with spin–orbit coupling.", "Within 0.3 eV of their bottom, the conduction bands have minima at Γ (one valley). Near the valence band's top the fit misses one of HSE06's own levels by 33 meV.", "A null Seebeck coefficient at one doping is where the Fermi level would lie over 0.5 eV beyond the gap, which wasn't calculated."]}, "run_times": {"this_property": ["r²SCAN single point, 2 runs (15 atoms): 13 s (3×3×3 k-mesh) and 17 s (5×5×5 k-mesh) on 4 vCPUs (AMD EPYC).", "r²SCAN single point with band energies, 2 runs (15 atoms, 3×3×3 k-mesh): 12 s (bands at 3 k-points) and 20 s (bands at 35 k-points) on 4 vCPUs (AMD EPYC).", "r²SCAN+SOC single point with band energies, 5 runs (15 atoms, 3×3×3 k-mesh): from 8 s (bands at 19 k-points) to 47 s (bands at 46 k-points) on 16 vCPUs, summing to 95 s.", "Gaussian-process model of a hybrid's correction to the bands, 3 runs: 1 to 2 s each on 4 vCPUs (AMD EPYC), summing to 5 s.", "HSE06+SOC single point with band energies, 2 runs (15 atoms, 2×2×2 k-mesh, light settings): 1.9 min (bands at 18 k-points) and 4.2 min (bands at 15 k-points) on 16 vCPUs.", "BoltzTraP2, band interpolation and Boltzmann transport (15 atoms, 15 bands, 66 irreducible k-points): 5 s on 4 vCPUs (AMD EPYC).", "BoltzTraP2, band interpolation and search for valleys (15 atoms, 15 bands, 66 irreducible k-points): 3 s on 4 vCPUs (AMD EPYC).", "Together these used 2.1 vCPU-hours."]}}